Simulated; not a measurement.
{"formula": "CaRu2C2", "space_group": "Fddd", "property": "Mössbauer parameters", "of": {"nucleus": "99Ru"}, "method": {"name": "r²SCAN", "program": "dft", "known_error": "In our tests its isomer shifts missed 11 measured ones by 0.06 mm/s on average, of a range of 1.9."}, "notes": ["The parameters are for atoms at rest. Velocities are for the γ ray of 89.4 keV. The coupling is eQVzz, for the excited level's tabulated quadrupole moment Q of +231 mb (Stone, IAEA, INDC(NDS)-0833, 2021).", "The isomer shift is against Ru metal, from the density at the nucleus by a straight line that is fitted to the measured shifts of 11 sites. Four of those are complex ions, which we calculated in salts of our own choice. We haven't compared this nucleus's calculated couplings with measured ones."], "structure": {"origin_choice": 2, "cell": {"a": 6.154, "b": 8.919, "c": 9.797}, "sites": [["Ca", "8a", 0.125, 0.125, 0.125], ["Ru", "16g", 0.125, 0.125, 0.4895], ["C", "16f", 0.125, 0.4434, 0.125]], "relaxed_in": "r²SCAN", "starting_structure": "a calculated one, made by putting other elements into a structure from the Materials Project or the Crystallography Open Database and relaxing it with the learned potential PET-OMat"}, "values": {"sites": {"Ru": {"isomer_shift_mm_per_s": -0.12, "quadrupole_coupling_mm_per_s": 0.47, "Vzz_1e21_V_per_m2": 6.0, "asymmetry": 0.1, "Vzz_axis": "at 59° to its shortest bond (to C)"}}}, "ground_state": {"method": "r²SCAN", "program": "dft", "energy_above_hull_meV_per_atom": 6, "magnetic_order": "none"}, "notes_on_the_results": {"notes": ["By Löwdin's projections, Ru's d orbitals hold 7.16 electrons, and dxy + dx²−y² − (dxz + dyz)/2 − dz² is −0.40, with z along the axis of Vzz. These counts move charge from anions to cations, so they compare only between sites with like neighbours, and to about 0.03 electron. A positive imbalance makes Vzz more positive, but uneven p orbitals, which aren't counted, often outweigh it."]}, "run_times": {"this_property": ["r²SCAN single point with electric field gradients, 2 runs (10 atoms): 10 s (1,372 k-points) and 17 s (2,916 k-points) on 16 vCPUs (AMD EPYC).", "r²SCAN single point (10 atoms, 9×9×9 k-mesh): 19 s on 4 vCPUs (AMD EPYC).", "Together these used 8.5 vCPU-minutes."]}}